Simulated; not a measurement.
{"formula": "Sr2Mn2Ni15", "space_group": "R-3m", "property": "relaxed structure and formation energy", "method": {"name": "r²SCAN", "program": "dft", "known_error": "On magnetic metals in our tests, it missed measured formation enthalpies by 0.08 eV per atom and volumes by 2% on average. Its competing phases and elements may have used any of our builds. Put on one zero, their energies agreed within 0.13 meV per atom in nine of ten, but about one magnetic run in fifty ended in another state."}, "notes": ["A learned potential took the relaxation's first steps, and DFT finished it. No distortion of lower symmetry was looked for, except any that an order of spins or orbitals brings, so the crystal may be unstable against one.", "The hull is built from a list of measured and predicted phases of these elements, in the same method. Most of those were relaxed by a learned potential and then loosely by DFT, which in a few left the potential's cell as it was.", "In our tests the cohesive energies of 22 transition metals missed by 0.4 eV per atom on average, and a compound carries its elements' errors in proportion.", "The states at the Fermi level are averaged over about 0.1 eV.", "A label such as Ni1 counts that element's sites, in the structure's order.", "Our list of phases has no other structure of this formula, so none was compared.", "r²SCAN can give a metal moments that are too large, or that the real one lacks, and can choose the wrong order."], "values": {"formation_energy_eV_per_atom": -0.04, "energy_above_hull_meV_per_atom": 58, "cohesive_energy_eV_per_atom": 4.24, "band_gap_eV": 0.0, "states_at_fermi_level_per_eV_per_atom": 0.94, "unenhanced_sommerfeld_coefficient_mJ_per_K2_per_mol_of_atoms": 2.21, "density_g_per_cm3": 7.73, "volume_Å3_per_atom": 13.18, "magnetic_order": "ferromagnetic", "kind_of_order_is_decided_in_this_method": true, "net_moment_μB_per_formula_unit": 16.24, "dimensions_of_bonding": 3, "is_polar": false, "nearest_neighbours_Å": {"Ni–Ni": 2.39, "Mn–Mn": 2.52, "Sr–Mn": 3.01}, "neighbours": {"Sr": "1 Mn at 3.01 Å, 18 Ni at 3.02 to 3.31 Å and 1 Sr at 3.65 Å", "Mn": "1 Mn at 2.52 Å, 12 Ni (3 at 2.54, 3 at 2.55 and 6 at 2.72 Å) and 1 Sr at 3.01 Å", "Ni1": "8 Ni (4 at 2.39 and 4 at 2.41 Å), 2 Mn at 2.55 Å and 2 Sr at 3.31 Å [icosahedron]", "Ni2": "8 Ni at 2.39 to 2.63 Å, 2 Mn at 2.72 Å and 2 Sr at 3.04 Å [distorted icosahedron]", "Ni3": "8 Ni at 2.41 to 2.63 Å, 1 Mn at 2.54 Å and 3 Sr (1 at 3.02, 1 at 3.17 and 1 at 3.18 Å) [distorted icosahedron]"}, "lowest_mixture_of_other_formulas": [{"formula": "MnNi3", "space_group": "Pm-3m", "share_of_atoms": 0.421, "formation_energy_eV_per_atom": -0.203, "structure_is_from": "the Materials Project"}, {"formula": "Ni", "share_of_atoms": 0.316}, {"formula": "Sr2Ni3", "space_group": "P-3m1", "share_of_atoms": 0.263, "formation_energy_eV_per_atom": -0.048, "structure_is_from": "OQMD"}], "energy_above_that_mixture_meV_per_atom": 58}, "structure": {"cell": {"a": 8.434, "c": 12.199}, "sites": [["Sr", "6c", 0, 0, 0.3504], ["Mn", "6c", 0, 0, 0.1035], ["Ni", "9d", 0.5, 0, 0.5], ["Ni", "18f", 0.2857, 0, 0], ["Ni", "18h", 0.1623, 0.8377, 0.1772]], "relaxed_in": "r²SCAN", "before_relaxation": {"source": "a calculated one from the Alexandria database", "space_group": "R-3m", "cell": {"a": 8.492, "c": 12.327}, "sites": [["Sr", "6c", 0, 0, 0.3493], ["Mn", "6c", 0, 0, 0.1027], ["Ni", "9d", 0.5, 0, 0.5], ["Ni", "18f", 0.2859, 0, 0], ["Ni", "18h", 0.1624, 0.8376, 0.1773]]}}, "notes_on_the_results": {"notes": ["The formation energy is relative to fcc Sr (ferromagnetic in r²SCAN, unlike the real metal; the moments lower that metal by about 8 meV per Sr atom), antiferromagnetic δ-Mn (lower in r²SCAN than its usual form) and ferromagnetic fcc Ni."]}, "run_times": {"relaxation_and_ground_state": ["The learned potential PET-OMat, first guess at the structure, which DFT may not use (19 atoms): 8 s on 4 vCPUs (Intel Xeon).", "r²SCAN single point (19 atoms, 50 k-points, spin-polarised): 26 s on 4 vCPUs (Intel Xeon).", "r²SCAN single point, 9 runs (spin-polarised): from 18 s (19 atoms, 6×6×6 k-mesh, light settings) to 2.2 min (76 atoms, 64 k-points, light settings) on 16 vCPUs, summing to 9.2 min.", "r²SCAN relaxation, 2 runs (spin-polarised): 29 s (19 atoms, 175 k-points, 4 steps) and 55 s (38 atoms, 96 k-points, 5 steps) on 16 vCPUs.", "r²SCAN single point, 4 runs (spin-polarised, light settings): from 1.8 min to 4.9 min (both of those: 38 atoms, 108 k-points) on 16 vCPUs (Intel Xeon), summing to 12 min.", "r²SCAN single point with band energies (19 atoms, 400 k-points, bands at 110 k-points, spin-polarised): 96 s on 16 vCPUs (Intel Xeon).", "Together these used 6.5 vCPU-hours."]}}